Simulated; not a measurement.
{"material": "amorphous Si₀.₇P₀.₃O₂.₁₅ on GaN", "family": "amorphous insulators on GaN and silicon carbide", "design": {"channel": "GaN", "host": "Si", "guest": "P", "share": 0.3, "nitrogen": 0}, "what": "one cell of amorphous Si₀.₇P₀.₃O₂.₁₅", "formula": "O73P10Si24", "method": "Quenched from the melt with the learned potential PET-MAD, which also gave the vibrations, and relaxed with its cell in r²SCAN (our DFT code). The gap with vibrations is from one snapshot, so its difference from the gap at rest is noisy. A gap is at Γ. It passes over one filled level for every 20 anions, and up to as many empty ones that are spread over fewer than ten atoms. The optical permittivity is from r²SCAN in VASP.", "check_against_measurements": {"summary": "Barriers for holes were compared with 18 photoemission values from three groups, mostly of simple oxides on GaN. A change of insulator within one group's values was 0.63 eV off, against 1.03 eV for predicting no change, but among the metal oxides alone it was hardly better than predicting no change. Barriers for electrons failed the same check (1.6 eV off, no better than no change), and oxynitrides, the interface's own dipole and the other properties are unchecked.", "properties": {"barrier for holes": {"bar": "missed, with an error in a change of 0.63 eV, where 0.5 was allowed and predicting no change gives 1.03", "least_change_taken_as_resolved": "0.65 eV"}}, "failed": {"barrier for electrons": "an error in a change of 1.63 eV, against a bar of 0.50 and 1.60 for predicting no change"}}, "known_limit": "Against 12 measured cases on GaN and SiC, ten of this method's conduction edges were within about 0.8 eV, as often high as low. MgO's was about 3 eV too low, and that of an oxide of Al and Ti 1.5 eV too high. So a change in the barrier for electrons between insulators was no better than predicting none.", "caveats": ["By our own rule, a cell is partly crystallised if its cations' strongest Bragg peak is over half a perfect crystal's. Glassy ones have 0.15 to 0.4 of it, and some lie between.", "The hybrid's gaps of these glasses can miss those of real films by about 2 eV either way. Silica's is 9.9 eV against a measured 8.9 (Afanas'ev and Stesmans, 2000), and MgO's barriers on GaN are 2.3 eV for holes and 0.1 for electrons, against a measured 1.2 and 2.8 (Supardan and colleagues, 2019)."], "quench_ps": 13.8, "partly_crystallised": false, "density_g_cm3": 1.923, "optical_permittivity_zz": 1.952, "gap_ev": {"r2scan": 5.612, "hse06": 6.71, "dielectric_dependent_pbe0": 10.198, "dielectric_dependent_pbe0_with_vibrations": 9.438}, "cations": {"P": {"anions_around": 4.0, "median_bond_angstrom": 1.564}, "Si": {"anions_around": 4.0, "median_bond_angstrom": 1.617}}, "largest_force_left_ev_angstrom": 0.045, "structure_from_learned_potential": {"lattice_angstrom": [[12.295, 0.0, 0.0], [0.0, 12.295, 0.0], [0.0, 0.0, 12.295]], "sites_fractional": [["O", 0.0108, 0.9964, 0.7683], ["O", 0.7595, 0.3836, 0.6855], ["O", 0.6633, 0.8667, 0.0883], ["O", 0.5104, 0.0859, 0.0109], ["O", 0.3875, 0.4975, 0.766], ["O", 0.6394, 0.0022, 0.8647], ["Si", 0.1457, 0.2434, 0.7824], ["Si", 0.707, 0.7453, 0.3209], ["Si", 0.6827, 0.1308, 0.2732], ["Si", 0.7779, 0.5541, 0.0836], ["P", 0.252, 0.9099, 0.6039], ["P", 0.488, 0.8257, 0.3787], ["Si", 0.5067, 0.7525, 0.917], ["O", 0.139, 0.2585, 0.6529], ["O", 0.8414, 0.5343, 0.8119], ["O", 0.9965, 0.9723, 0.5512], ["Si", 0.7773, 0.3222, 0.4105], ["O", 0.4062, 0.6735, 0.8871], ["O", 0.2391, 0.1576, 0.8184], ["Si", 0.3378, 0.104, 0.7499], ["O", 0.6091, 0.0659, 0.3602], ["O", 0.2846, 0.0141, 0.6689], ["O", 0.9981, 0.0376, 0.9685], ["P", 0.9191, 0.4741, 0.8964], ["O", 0.828, 0.5553, 0.202], ["O", 0.9308, 0.8172, 0.6784], ["O", 0.7164, 0.1421, 0.0004], ["O", 0.0015, 0.7992, 0.433], ["O", 0.77, 0.0469, 0.2224], ["O", 0.8191, 0.9464, 0.9737], ["Si", 0.3818, 0.5427, 0.8912], ["Si", 0.5893, 0.4229, 0.9794], ["O", 0.6548, 0.4305, 0.8655], ["Si", 0.5978, 0.1775, 0.05], ["O", 0.5499, 0.7041, 0.0334], ["O", 0.4717, 0.4828, 0.9661], ["O", 0.9172, 0.978, 0.363], ["O", 0.4011, 0.1276, 0.3906], ["Si", 0.8282, 0.5387, 0.3326], ["O", 0.9329, 0.9436, 0.1441], ["O", 0.7766, 0.1802, 0.6536], ["O", 0.3364, 0.616, 0.5947], ["O", 0.2571, 0.241, 0.4737], ["Si", 0.2972, 0.5167, 0.6699], ["O", 0.0341, 0.1845, 0.8306], ["O", 0.4532, 0.2906, 0.499], ["O", 0.6118, 0.7929, 0.4002], ["O", 0.6034, 0.7417, 0.8267], ["P", 0.8105, 0.8539, 0.6431], ["O", 0.774, 0.9473, 0.7057], ["O", 0.7383, 0.7512, 0.6507], ["P", 0.936, 0.9264, 0.0184], ["O", 0.7484, 0.6798, 0.0459], ["O", 0.0962, 0.3909, 0.4852], ["Si", 0.5043, 0.058, 0.4366], ["O", 0.6694, 0.4804, 0.0682], ["O", 0.6575, 0.5703, 0.7068], ["O", 0.5663, 0.2974, 0.0078], ["O", 0.4212, 0.7407, 0.4472], ["O", 0.5312, 0.1022, 0.5577], ["O", 0.2557, 0.5248, 0.931], ["Si", 0.8495, 0.9492, 0.2499], ["O", 0.85, 0.1022, 0.8448], ["O", 0.7708, 0.6491, 0.3808], ["O", 0.1473, 0.8678, 0.67], ["O", 0.1587, 0.3567, 0.8445], ["O", 0.9912, 0.8295, 0.9807], ["Si", 0.7499, 0.0465, 0.9181], ["Si", 0.4058, 0.724, 0.5775], ["Si", 0.514, 0.0018, 0.9098], ["Si", 0.1566, 0.4884, 0.8505], ["O", 0.9463, 0.5132, 0.382], ["O", 0.4741, 0.8782, 0.9302], ["P", 0.9718, 0.0811, 0.8511], ["Si", 0.999, 0.3877, 0.3922], ["O", 0.751, 0.2255, 0.328], ["P", 0.3674, 0.2515, 0.4082], ["O", 0.8792, 0.5177, 0.0077], ["P", 0.6517, 0.7487, 0.0955], ["O", 0.7467, 0.4378, 0.3568], ["O", 0.4573, 0.8353, 0.2653], ["O", 0.6924, 0.3078, 0.5122], ["P", 0.7127, 0.2773, 0.6336], ["O", 0.3665, 0.3188, 0.3119], ["O", 0.9165, 0.3563, 0.8837], ["Si", 0.7269, 0.479, 0.7691], ["O", 0.0347, 0.5286, 0.8851], ["O", 0.6419, 0.6996, 0.213], ["O", 0.4299, 0.0478, 0.8206], ["O", 0.8994, 0.3198, 0.4551], ["O", 0.0274, 0.3359, 0.2797], ["O", 0.4753, 0.9302, 0.4516], ["O", 0.2342, 0.9263, 0.4886], ["Si", 0.4921, 0.2192, 0.6036], ["O", 0.341, 0.8245, 0.6368], ["O", 0.5249, 0.7194, 0.6308], ["O", 0.6056, 0.1786, 0.1796], ["Si", 0.6288, 0.6974, 0.7058], ["Si", 0.1886, 0.3274, 0.5493], ["P", 0.9431, 0.8984, 0.4587], ["O", 0.8242, 0.8745, 0.515], ["O", 0.7917, 0.8359, 0.2782], ["O", 0.5893, 0.2746, 0.6744], ["O", 0.1828, 0.5421, 0.7327], ["O", 0.3894, 0.2036, 0.6827], ["O", 0.2791, 0.4109, 0.5969], ["Si", 0.024, 0.9116, 0.6666]]}, "structure_after_r2scan": {"lattice_angstrom": [[11.958, -0.032, -0.004], [-0.032, 12.469, 0.247], [-0.004, 0.247, 12.467]], "sites_fractional": [["O", 0.0038, 0.009, 0.7604], ["O", 0.7397, 0.4092, 0.6579], ["O", 0.6533, 0.8629, 0.0819], ["O", 0.4955, 0.0812, 0.0058], ["O", 0.3909, 0.5042, 0.7588], ["O", 0.6301, 0.9926, 0.8705], ["Si", 0.1407, 0.2395, 0.7743], ["Si", 0.7049, 0.7485, 0.3176], ["Si", 0.6797, 0.1334, 0.2729], ["Si", 0.7751, 0.5527, 0.083], ["P", 0.2505, 0.9167, 0.5989], ["P", 0.4864, 0.8332, 0.3829], ["Si", 0.4964, 0.7506, 0.922], ["O", 0.1375, 0.2642, 0.6475], ["O", 0.8496, 0.509, 0.8118], ["O", 0.9924, 0.9769, 0.546], ["Si", 0.7822, 0.3199, 0.4001], ["O", 0.4008, 0.668, 0.8863], ["O", 0.2274, 0.1438, 0.8044], ["Si", 0.3355, 0.0982, 0.7442], ["O", 0.6191, 0.0711, 0.3727], ["O", 0.2924, 0.0229, 0.6484], ["O", 0.9966, 0.0402, 0.9599], ["P", 0.9174, 0.4623, 0.9131], ["O", 0.8153, 0.5449, 0.2035], ["O", 0.9202, 0.8332, 0.6841], ["O", 0.7088, 0.1274, 0.0068], ["O", 0.0124, 0.8003, 0.4449], ["O", 0.7731, 0.0529, 0.2288], ["O", 0.8191, 0.9392, 0.9761], ["Si", 0.3847, 0.538, 0.8842], ["Si", 0.5944, 0.4097, 0.9714], ["O", 0.6597, 0.405, 0.8575], ["Si", 0.587, 0.1657, 0.0511], ["O", 0.54, 0.6985, 0.0375], ["O", 0.48, 0.4764, 0.9525], ["O", 0.9254, 0.9715, 0.3579], ["O", 0.4079, 0.1332, 0.4023], ["Si", 0.8245, 0.5388, 0.3337], ["O", 0.9354, 0.9527, 0.1415], ["O", 0.8313, 0.2262, 0.6757], ["O", 0.3196, 0.6255, 0.5953], ["O", 0.2673, 0.2507, 0.4785], ["Si", 0.2931, 0.5189, 0.6677], ["O", 0.0196, 0.1915, 0.8222], ["O", 0.4711, 0.286, 0.5111], ["O", 0.6129, 0.7961, 0.3996], ["O", 0.5954, 0.7536, 0.8314], ["P", 0.7995, 0.8629, 0.6351], ["O", 0.753, 0.9608, 0.6756], ["O", 0.7306, 0.7588, 0.6552], ["P", 0.9411, 0.9296, 0.0194], ["O", 0.7424, 0.679, 0.0525], ["O", 0.0991, 0.3966, 0.4789], ["Si", 0.5107, 0.0586, 0.4469], ["O", 0.6731, 0.4727, 0.0549], ["O", 0.6574, 0.5802, 0.7354], ["O", 0.5649, 0.2883, 0.0109], ["O", 0.4184, 0.7477, 0.4522], ["O", 0.5365, 0.0922, 0.5683], ["O", 0.2599, 0.5085, 0.9275], ["Si", 0.8526, 0.9526, 0.2476], ["O", 0.8352, 0.0941, 0.843], ["O", 0.7718, 0.6514, 0.3742], ["O", 0.1453, 0.8831, 0.6734], ["O", 0.1647, 0.3432, 0.8413], ["O", 0.0028, 0.8357, 0.9904], ["Si", 0.7413, 0.0366, 0.9255], ["Si", 0.3985, 0.7282, 0.5803], ["Si", 0.5006, 0.9925, 0.9142], ["Si", 0.1589, 0.4719, 0.8509], ["O", 0.9475, 0.5159, 0.377], ["O", 0.4582, 0.8713, 0.9419], ["P", 0.962, 0.0854, 0.8453], ["Si", 0.0149, 0.3968, 0.3714], ["O", 0.736, 0.242, 0.3098], ["P", 0.3832, 0.2569, 0.419], ["O", 0.8806, 0.5344, 0.0054], ["P", 0.643, 0.7466, 0.0968], ["O", 0.7413, 0.4413, 0.373], ["O", 0.4525, 0.8503, 0.272], ["O", 0.7151, 0.2809, 0.5107], ["P", 0.7364, 0.286, 0.6332], ["O", 0.3939, 0.3266, 0.3241], ["O", 0.9042, 0.3471, 0.9314], ["Si", 0.7266, 0.4743, 0.7674], ["O", 0.0378, 0.5074, 0.893], ["O", 0.6328, 0.7038, 0.216], ["O", 0.416, 0.0295, 0.8201], ["O", 0.9128, 0.3131, 0.4191], ["O", 0.0641, 0.3697, 0.263], ["O", 0.4787, 0.9324, 0.4568], ["O", 0.2276, 0.9264, 0.485], ["Si", 0.5086, 0.2089, 0.6132], ["O", 0.3389, 0.8306, 0.636], ["O", 0.5172, 0.714, 0.6388], ["O", 0.5899, 0.1583, 0.1795], ["Si", 0.6227, 0.7029, 0.7173], ["Si", 0.192, 0.3353, 0.5458], ["P", 0.9478, 0.8965, 0.4585], ["O", 0.8234, 0.8688, 0.5083], ["O", 0.7904, 0.8397, 0.2707], ["O", 0.6162, 0.2522, 0.6782], ["O", 0.1764, 0.5303, 0.7333], ["O", 0.404, 0.2, 0.6945], ["O", 0.2842, 0.4167, 0.5948], ["Si", 0.0179, 0.9241, 0.6657]]}, "run_times": ["r²SCAN and HSE06 on the channel's crystal in our DFT code (4 atoms): 11 s on 16 vCPUs (Intel Xeon).", "melt, quench and vibrations of the glass with PET-MAD, 6 runs (107 atoms): 1,689 to 2,292 s each on 4 vCPUs (AMD EPYC).", "r²SCAN relaxation of the glass in our DFT code, 6 runs (107 atoms): 137 to 376 s each on 16 vCPUs (AMD EPYC).", "levels of the glass in our DFT code, once with HSE06 and twice with dielectric-dependent PBE0, 6 runs (107 atoms): 205 to 397 s each on 16 vCPUs (AMD EPYC, Intel Xeon).", "melt and quench of the insulator on the channel with PET-MAD, 10 runs (303 atoms): 661 to 2,036 s each on 16 vCPUs (AMD EPYC, Intel Xeon).", "r²SCAN relaxation of the stack in our DFT code, 10 runs (393 atoms): 378 to 1,848 s each on 16 vCPUs (AMD EPYC, Intel Xeon)."]}